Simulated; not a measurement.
{"formula": "Ca4Au5Ge3", "space_group": "Cm", "property": "relaxed structure and formation energy", "method": {"name": "r²SCAN", "program": "our DFT code", "known_error": "On alloys and other crystals with few anions or none in our tests, it missed measured formation enthalpies by 0.05 eV per atom and volumes by 1.5% on average. Its competing phases and elements may have used any of our builds. Put on one zero, their energies agreed within 0.13 meV per atom in nine of ten, but about one magnetic run in fifty ended in another state."}, "notes": ["A learned potential took the relaxation's first steps, and DFT finished it. No distortion of lower symmetry was looked for, except any that an order of spins or orbitals brings, so the crystal may be unstable against one.", "The values with spin–orbit coupling rest on a further run, with no atom moved. All the others leave it out. In our tests on six compounds, our DFT code and VASP differed by 0.01 eV per atom on average in the coupling's effect on the formation energy.", "The hull is built from a list of measured and predicted phases of these elements, in the same method. Most of those were relaxed by a learned potential and then loosely by DFT, which in a few left the potential's cell as it was.", "In our tests the cohesive energies of 22 transition metals missed by 0.4 eV per atom on average, and a compound carries its elements' errors in proportion.", "The states at the Fermi level are averaged over about 0.1 eV.", "A label such as Ca1 counts that element's sites, in the structure's order.", "The formation energy is relative to fcc Ca, fcc Au and diamond Ge.", "Our list of phases has no other structure of this formula, so none was compared.", "The relaxed crystal is itself among the listed phases, one from the Materials Project."], "values": {"formation_energy_eV_per_atom": -0.779, "energy_above_hull_meV_per_atom": 2, "cohesive_energy_eV_per_atom": 3.87, "band_gap_eV": 0.0, "states_at_fermi_level_per_eV_per_atom": 0.35, "unenhanced_sommerfeld_coefficient_mJ_per_K2_per_mol_of_atoms": 0.82, "density_g_per_cm3": 8.83, "volume_Å3_per_atom": 21.37, "magnetic_order": "none", "formation_energy_with_spin_orbit_eV_per_atom": -0.792, "band_gap_with_spin_orbit_eV": 0.0, "states_at_fermi_level_with_spin_orbit_per_eV_per_atom": 0.35, "dimensions_of_bonding": 3, "is_polar": true, "nearest_neighbours_Å": {"Au–Ge": 2.57, "Au–Au": 2.76, "Ca–Au": 3.02}, "neighbours": {"Ca1": "8 Au at 3.06 to 3.48 Å, 4 Ge (2 at 3.13, 1 at 3.17 and 1 at 3.25 Å) and 1 Ca at 3.55 Å", "Ca2": "9 Au at 3.13 to 3.34 Å, 3 Ge (1 at 3.28 and 2 at 3.43 Å) and 2 Ca at 3.55 and 3.69 Å", "Ca3": "7 Au at 3.12 to 3.40 Å, 5 Ge (2 at 3.12, 2 at 3.13 and 1 at 3.19 Å) and 2 Ca at 3.69 Å", "Ca4": "6 Au at 3.02 to 3.20 Å, 6 Ge at 3.17 to 3.34 Å and 2 Ca at 3.69 and 3.76 Å", "Au1 and Au2": "3 Ge at 2.60 to 2.67 Å, 1 Au at 3.12 Å and 6 Ca at 3.09 to 3.40 Å", "Au3": "3 Au (2 at 2.76 and 1 at 2.79 Å), 1 Ge at 2.82 Å and 6 Ca at 3.06 to 3.34 Å", "Au4": "2 Ge at 2.57 Å, 2 Au at 2.79 and 3.05 Å and 6 Ca (1 at 3.02, 3 at 3.19 and 2 at 3.28 Å)", "Au5": "1 Ge at 2.61 Å, 3 Au (2 at 2.76 and 1 at 3.05 Å) and 6 Ca at 3.12 to 3.48 Å", "Ge1": "4 Au (2 at 2.57, 1 at 2.60 and 1 at 2.82 Å) and 6 Ca at 3.13 to 3.29 Å", "Ge2": "3 Au (1 at 2.61 and 2 at 2.62 Å), 1 Ge at 2.66 Å and 6 Ca at 3.13 to 3.43 Å", "Ge3": "3 Au (2 at 2.63 and 1 at 2.67 Å), 1 Ge at 2.66 Å and 6 Ca (2 at 3.12, 2 at 3.25 and 2 at 3.34 Å)"}, "lowest_mixture_of_other_formulas": [{"formula": "CaAuGe", "space_group": "Pnma", "share_of_atoms": 0.75, "formation_energy_eV_per_atom": -0.788, "structure_is_from": "the Materials Project"}, {"formula": "CaAu2", "space_group": "Imma", "share_of_atoms": 0.25, "formation_energy_eV_per_atom": -0.763, "structure_is_from": "the Materials Project"}], "energy_above_that_mixture_meV_per_atom": 2}, "structure": {"cell": {"a": 10.682, "b": 4.525, "c": 10.648, "beta": 94.77}, "sites": [["Ca", "2a", 0, 0, 0], ["Ca", "2a", 0.2009, 0, 0.2829], ["Ca", "2a", 0.4941, 0, 0.4929], ["Ca", "2a", 0.7004, 0, 0.7884], ["Au", "2a", 0.1944, 0, 0.5786], ["Au", "2a", 0.4119, 0, 0.793], ["Au", "2a", 0.4931, 0, 0.1926], ["Au", "2a", 0.7163, 0, 0.0729], ["Au", "2a", 0.9043, 0, 0.3047], ["Ge", "2a", 0.2968, 0, 0.9984], ["Ge", "2a", 0.794, 0, 0.514], ["Ge", "2a", 0.9822, 0, 0.6939]], "relaxed_in": "r²SCAN", "before_relaxation": {"source": "a calculated one from the Materials Project", "space_group": "Cm", "cell": {"a": 10.696, "b": 4.529, "c": 10.657, "beta": 94.69}, "sites": [["Ca", "2a", 0, 0, 0], ["Ca", "2a", 0.2004, 0, 0.2839], ["Ca", "2a", 0.4953, 0, 0.4934], ["Ca", "2a", 0.7011, 0, 0.7887], ["Au", "2a", 0.1954, 0, 0.579], ["Au", "2a", 0.413, 0, 0.7941], ["Au", "2a", 0.4921, 0, 0.1928], ["Au", "2a", 0.7161, 0, 0.0737], ["Au", "2a", 0.9038, 0, 0.3057], ["Ge", "2a", 0.2967, 0, 0.9989], ["Ge", "2a", 0.7945, 0, 0.5149], ["Ge", "2a", 0.9827, 0, 0.6947]]}}, "notes_on_the_results": {"notes": ["No lower state came from starting with parallel spins."]}, "run_times": {"relaxation_and_ground_state": ["Our DFT code, r²SCAN single point, 4 runs (12 atoms): from 16 s (128 k-points, light settings) to 40 s (128 k-points, spin-polarised, light settings) on 4 vCPUs, summing to 2.0 min.", "Our DFT code, r²SCAN single point (12 atoms, 384 k-points): 18 s on 16 vCPUs (AMD EPYC).", "Our DFT code, r²SCAN relaxation (12 atoms, 160 k-points, 5 steps): 4 s on one H100 GPU.", "Our DFT code, r²SCAN single point with band energies (12 atoms, 180 k-points, bands at 239 k-points): 62 s on 16 vCPUs (AMD EPYC).", "Our DFT code, r²SCAN single point with density of states (12 atoms, 98 k-points, 784-point k-mesh for the density of states): 68 s on 4 vCPUs (Intel Xeon 6975P-C).", "Our DFT code, r²SCAN+SOC single point with density of states (12 atoms, 98 k-points, 784-point k-mesh for the density of states): 1.7 min on 16 vCPUs (AMD EPYC).", "Together these used 61 vCPU-minutes and 4 s of an H100."]}}